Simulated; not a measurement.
{"material": "NaTaO₃/KNbO₃ on KNbO₃(001)", "family": "junctions of perovskite oxides", "design": {"substrate": "KNbO3", "face": "001", "first": "NaTaO3", "second": "KNbO3"}, "junction": "NaTaO₃/KNbO₃ on KNbO₃(001)", "structure": "perovskite", "substrate": "KNbO₃", "face": "(001)", "method": {"program": "dft", "version": "0.2.0 for most permittivities and relaxations of superlattices", "settings": "PAW at 520 eV. Each layer is relaxed in r²SCAN as a strained bulk crystal. Its band edges are those of a dielectric-dependent hybrid, which is PBE0 with its share of exact exchange set once to the inverse of the layer's electronic permittivity in r²SCAN. r²SCAN adds the shifts from a finer k-mesh and from spin–orbit coupling. The potentials at the atoms of an r²SCAN superlattice line up the two layers, whose middles are held while the interfaces relax, and the barriers are the mean of its two interfaces'."}, "check_against_measurements": {"summary": "The barrier for holes was compared with five measured junctions (Schafranek et al., 2011; Treske et al., 2015; Baniecki et al., 2017; Kim et al., 2019; Hoffmann et al., 2026), which are too few for a verdict. Two of the five are photoemission values that their authors think 0.3 and 0.4 eV too small, and two more junctions were left out since laboratories disagree. Its mean error was 0.58 eV in a value, more than the measured values' mean size of 0.34 eV, and 0.43 eV in a change between two junctions, which beats predicting no change (0.73 eV) only through one of the five. Two barriers calculated as 1.1 eV were measured as 0.16 and 0.30 eV, and one calculated as −0.54 eV as 0.15 eV. HSE06, which hadn't been chosen beforehand, did better on the same five, with 0.37 eV in a value and 0.16 eV in a change. The barrier for electrons did worse than predicting no change, with a mean error of 1.2 eV on six junctions, whose values were derived from valence offsets and gaps, or from tunnelling fits that their authors call underestimates (Kim et al., 2017 and 2019; Cho et al., 2021). Alloys and the gaps are unchecked.", "properties": {"barrier for holes": {"bar": "missed, with too few cases, an error in a change of 0.43 eV, against a bar of 0.35 and 0.73 for predicting no change, and an error in a value of 0.58 eV, against a bar of 0.17", "least_change_taken_as_resolved": "0.75 eV"}}, "failed": {"barrier for electrons": "an error in a change of 0.83 eV, against a bar of 0.13 and 0.27 for predicting no change"}}, "warnings": "An alloy is one small ordered cell, the interfaces are undoped, and the atoms don't vibrate. Whether a layer could be grown, or would relax its strain, separate or take another structure, is untested. Each bulk layer keeps a centre of inversion, so a ferroelectric is calculated unpolarised. The superlattice's free planes can polarise. In five junctions with a titanate, barring their moves in the plane changed the r²SCAN line-up by up to 0.05 eV. Relaxed in the DFT code's r²SCAN, eleven alloys' lattice constants lay from 0.1% below to 0.8% above the interpolated ones, so an alloy's strains can be out by that much. Two B cations in equal amounts are in rock-salt order, whose gap may be far from a random alloy's. The layers share an AO plane at one interface and a BO₂ plane at the other, and the barriers are the mean of the two. Those planes leave no charge even where the cations' valences differ, so any electron gas is left out.", "definitions": "The barrier for electrons is the second layer's conduction edge less the first's, and that for holes is the first's valence edge less the second's. Of the four methods, the last is the result, and the only one that the check against measurements speaks of. The substrate only sets the lattice in the plane. Strain is positive under tension, against a lattice that in an alloy is interpolated linearly between calculated ones.", "barriers_from_the_first_layer_into_the_second_eV": {"r²SCAN": {"electrons": -0.862, "holes": 0.001}, "HSE06": {"electrons": -0.966, "holes": 0.031}, "dielectric-dependent hybrid": {"electrons": -1.046, "holes": -0.182}, "that hybrid with spin–orbit coupling": {"electrons": -0.966, "holes": -0.194}}, "calculated_alignment": "straddling (type I)", "layers": [{"material": "NaTaO₃", "is_an_ordered_model_of_an_alloy": false, "strains_along_the_cell_vectors_in_the_plane_percent": [2.95, 2.95], "principal_strains_in_the_plane_percent": [2.95, 2.95], "strain_along_the_growth_percent": -0.47, "mean_bonds_A": {"Ta–O": 1.999}, "mean_B_O_B_angles_degrees": {"in the plane": 165.5, "across the plane": 158.3}, "electronic_permittivity_r2scan": 4.77, "share_of_exact_exchange": 0.21, "orbitals_of_the_edges_r2scan": {"valence": {"O 2p": 0.999}, "conduction": {"O 2p": 0.023, "Ta 5d": 0.974}}, "gap_eV": {"r²SCAN": 2.808, "HSE06": 3.763, "dielectric-dependent hybrid": 4.162, "that hybrid with spin–orbit coupling": 4.049}, "structure_before_relaxing_A": {"symbols": ["O", "O", "O", "O", "O", "O", "O", "O", "O", "O", "O", "O", "Ta", "Ta", "Ta", "Ta", "Na", "Na", "Na", "Na"], "cell": [[5.652, 0.0, 0.0], [0.0, 5.652, 0.0], [0.0, 0.0, 7.630686]], "positions": [[1.2717, 1.5543, -0.190743], [4.0977, 1.2717, 0.190743], [1.5543, 4.3803, -0.190743], [4.3803, 4.0977, 0.190743], [0.282635, 0.0, 1.907671], [2.543365, 2.826, 1.907671], [1.2717, 1.5543, 4.006086], [4.0977, 1.2717, 3.6246], [1.5543, 4.3803, 4.006086], [4.3803, 4.0977, 3.6246], [-0.282635, 0.0, 5.723014], [3.108635, 2.826, 5.723014], [0.0, 0.0, 0.0], [2.826, 2.826, 0.0], [0.0, 0.0, 3.815343], [2.826, 2.826, 3.815343], [2.826, 0.0, 1.907671], [0.0, 2.826, 1.907671], [2.826, 0.0, 5.723014], [0.0, 2.826, 5.723014]]}, "structure_after_relaxing_A": {"symbols": ["O", "O", "O", "O", "O", "O", "O", "O", "O", "O", "O", "O", "Ta", "Ta", "Ta", "Ta", "Na", "Na", "Na", "Na"], "cell": [[5.652, 0.0, 0.0], [0.0, 5.652, 0.0], [0.0, 0.0, 7.728387]], "positions": [[1.412962, 1.413075, 7.474499], [4.238962, 1.412925, 0.253888], [1.413038, 4.239075, 7.474499], [4.239038, 4.238925, 0.253888], [0.370331, -0.000149, 1.932097], [2.455669, 2.825851, 1.932097], [1.412962, 1.413075, 4.118081], [4.238962, 1.412925, 3.610306], [1.413038, 4.239075, 4.118081], [4.239038, 4.238925, 3.610306], [5.281669, 0.000149, 5.79629], [3.196331, 2.826149, 5.79629], [0.0, 0.0, 0.0], [2.826, 2.826, 0.0], [0.0, 0.0, 3.864193], [2.826, 2.826, 3.864193], [2.862156, 0.00031, 1.932097], [-0.036156, 2.82631, 1.932097], [2.789844, -0.00031, 5.79629], [0.036156, 2.82569, 5.79629]]}}, {"material": "KNbO₃", "is_an_ordered_model_of_an_alloy": false, "strains_along_the_cell_vectors_in_the_plane_percent": [0.0, 0.0], "principal_strains_in_the_plane_percent": [0.0, 0.0], "strain_along_the_growth_percent": 0.0, "mean_bonds_A": {"Nb–O": 1.998}, "mean_B_O_B_angles_degrees": {"in the plane": 180.0, "across the plane": 180.0}, "electronic_permittivity_r2scan": 5.73, "share_of_exact_exchange": 0.174, "orbitals_of_the_edges_r2scan": {"valence": {"O 2p": 1.0}, "conduction": {"Nb 4d": 1.0}}, "gap_eV": {"r²SCAN": 1.947, "HSE06": 2.828, "dielectric-dependent hybrid": 2.934, "that hybrid with spin–orbit coupling": 2.889}, "structure_before_relaxing_A": {"symbols": ["O", "O", "O", "O", "O", "O", "O", "O", "O", "O", "O", "O", "Nb", "Nb", "Nb", "Nb", "K", "K", "K", "K"], "cell": [[5.652, 0.0, 0.0], [0.0, 5.652, 0.0], [0.0, 0.0, 7.992]], "positions": [[1.2717, 1.5543, -0.199828], [4.0977, 1.2717, 0.199828], [1.5543, 4.3803, -0.199828], [4.3803, 4.0977, 0.199828], [0.28256, 0.0, 1.998], [2.54344, 2.826, 1.998], [1.2717, 1.5543, 4.195828], [4.0977, 1.2717, 3.796172], [1.5543, 4.3803, 4.195828], [4.3803, 4.0977, 3.796172], [-0.28256, 0.0, 5.994], [3.10856, 2.826, 5.994], [0.0, 0.0, 0.0], [2.826, 2.826, 0.0], [0.0, 0.0, 3.996], [2.826, 2.826, 3.996], [2.826, 0.0, 1.998], [0.0, 2.826, 1.998], [2.826, 0.0, 5.994], [0.0, 2.826, 5.994]]}, "structure_after_relaxing_A": {"symbols": ["O", "O", "O", "O", "O", "O", "O", "O", "O", "O", "O", "O", "Nb", "Nb", "Nb", "Nb", "K", "K", "K", "K"], "cell": [[5.652, 0.0, 0.0], [0.0, 5.652, 0.0], [0.0, 0.0, 7.992261]], "positions": [[1.413109, 1.412932, 7.992041], [4.239109, 1.413068, 0.00022], [1.412891, 4.238932, 7.992041], [4.238891, 4.239068, 0.00022], [-0.000508, -0.000347, 1.998065], [2.826508, 2.825653, 1.998065], [1.413109, 1.412932, 3.99635], [4.239109, 1.413068, 3.99591], [1.412891, 4.238932, 3.99635], [4.238891, 4.239068, 3.99591], [5.652508, 0.000347, 5.994196], [2.825492, 2.826347, 5.994196], [0.0, -0.0, 0.0], [2.826, 2.826, 0.0], [0.0, -0.0, 3.99613], [2.826, 2.826, 3.99613], [2.825328, -0.000307, 1.998065], [0.000672, 2.825693, 1.998065], [2.826672, 0.000307, 5.994196], [-0.000672, 2.826307, 5.994196]]}}], "superlattice": {"thicknesses_A": {"KNbO₃": 22.0, "NaTaO₃": 25.1}, "atoms_held": [1, 3, 6, 8, 11, 14, 17, 20, 23, 26, 29, 31, 34, 36, 39, 42, 45, 48, 51, 53, 56, 59, 63, 66, 70, 73, 76, 79, 82, 85, 89, 92, 95, 98, 102, 105, 108, 111, 115, 118], "structure_before_relaxing_A": {"symbols": ["O", "O", "O", "O", "O", "O", "O", "O", "O", "O", "O", "O", "O", "O", "O", "O", "O", "O", "O", "O", "O", "O", "O", "O", "O", "O", "O", "O", "O", "O", "O", "O", "O", "Nb", "Nb", "Nb", "Nb", "Nb", "Nb", "Nb", "Nb", "Nb", "Nb", "Nb", "K", "K", "K", "K", "K", "K", "K", "K", "K", "K", "K", "O", "O", "O", "O", "O", "O", "O", "O", "O", "O", "O", "O", "O", "O", "O", "O", "O", "O", "O", "O", "O", "O", "O", "O", "O", "O", "O", "O", "O", "O", "O", "O", "O", "O", "O", "O", "O", "O", "O", "Ta", "Ta", "Ta", "Ta", "Ta", "Ta", "Ta", "Ta", "Ta", "Ta", "Ta", "Ta", "Ta", "Na", "Na", "Na", "Na", "Na", "Na", "Na", "Na", "Na", "Na", "Na", "Na", "Na"], "cell": [[5.652, 0.0, 0.0], [0.0, 5.652, 0.0], [0.0, 0.0, 47.095976]], "positions": [[1.413109, 1.412932, 47.095756], [1.413109, 1.412932, 7.992041], [1.413109, 1.412932, 15.984302], [4.239109, 1.413068, 7.992481], [4.239109, 1.413068, 15.984742], [1.412891, 4.238932, 47.095756], [1.412891, 4.238932, 7.992041], [1.412891, 4.238932, 15.984302], [4.238891, 4.239068, 7.992481], [4.238891, 4.239068, 15.984742], [5.651492, 5.651653, 1.998065], [5.651492, 5.651653, 9.990326], [5.651492, 5.651653, 17.982587], [2.826508, 2.825653, 1.998065], [2.826508, 2.825653, 9.990326], [2.826508, 2.825653, 17.982587], [1.413109, 1.412932, 3.99635], [1.413109, 1.412932, 11.988611], [1.413109, 1.412932, 19.980872], [4.239109, 1.413068, 3.99591], [4.239109, 1.413068, 11.988171], [4.239109, 1.413068, 19.980432], [1.412891, 4.238932, 3.99635], [1.412891, 4.238932, 11.988611], [1.412891, 4.238932, 19.980872], [4.238891, 4.239068, 3.99591], [4.238891, 4.239068, 11.988171], [4.238891, 4.239068, 19.980432], [0.000508, 0.000347, 5.994196], [0.000508, 0.000347, 13.986457], [2.825492, 2.826347, 5.994196], [2.825492, 2.826347, 13.986457], [2.825492, 2.826347, 21.978718], [-0.0, -0.0, 0.0], [-0.0, -0.0, 7.992261], [-0.0, -0.0, 15.984522], [2.826, 2.826, 7.992261], [2.826, 2.826, 15.984522], [-0.0, -0.0, 3.99613], [-0.0, -0.0, 11.988391], [-0.0, -0.0, 19.980652], [2.826, 2.826, 3.99613], [2.826, 2.826, 11.988391], [2.826, 2.826, 19.980652], [2.825328, 5.651693, 1.998065], [2.825328, 5.651693, 9.990326], [2.825328, 5.651693, 17.982587], [0.000672, 2.825693, 1.998065], [0.000672, 2.825693, 9.990326], [0.000672, 2.825693, 17.982587], [2.826672, 0.000307, 5.994196], [2.826672, 0.000307, 13.986457], [5.651328, 2.826307, 5.994196], [5.651328, 2.826307, 13.986457], [5.651328, 2.826307, 21.978718], [1.412962, 1.413075, 23.656927], [1.412962, 1.413075, 31.385314], [1.412962, 1.413075, 39.113701], [4.238962, 1.412925, 24.164703], [4.238962, 1.412925, 31.89309], [4.238962, 1.412925, 39.621477], [4.238962, 1.412925, 0.253888], [1.413038, 4.239075, 23.656927], [1.413038, 4.239075, 31.385314], [1.413038, 4.239075, 39.113701], [4.239038, 4.238925, 24.164703], [4.239038, 4.238925, 31.89309], [4.239038, 4.238925, 39.621477], [4.239038, 4.238925, 0.253888], [0.370331, 5.651851, 25.842912], [0.370331, 5.651851, 33.571299], [0.370331, 5.651851, 41.299686], [2.455669, 2.825851, 25.842912], [2.455669, 2.825851, 33.571299], [2.455669, 2.825851, 41.299686], [1.412962, 1.413075, 28.028896], [1.412962, 1.413075, 35.757283], [1.412962, 1.413075, 43.48567], [4.238962, 1.412925, 27.521121], [4.238962, 1.412925, 35.249508], [4.238962, 1.412925, 42.977895], [1.413038, 4.239075, 28.028896], [1.413038, 4.239075, 35.757283], [1.413038, 4.239075, 43.48567], [4.239038, 4.238925, 27.521121], [4.239038, 4.238925, 35.249508], [4.239038, 4.238925, 42.977895], [5.281669, 0.000149, 21.978718], [5.281669, 0.000149, 29.707105], [5.281669, 0.000149, 37.435492], [5.281669, 0.000149, 45.163879], [3.196331, 2.826149, 29.707105], [3.196331, 2.826149, 37.435492], [3.196331, 2.826149, 45.163879], [-0.0, -0.0, 23.910815], [-0.0, -0.0, 31.639202], [-0.0, -0.0, 39.367589], [2.826, 2.826, 23.910815], [2.826, 2.826, 31.639202], [2.826, 2.826, 39.367589], [2.826, 2.826, 0.0], [-0.0, -0.0, 27.775008], [-0.0, -0.0, 35.503395], [-0.0, -0.0, 43.231782], [2.826, 2.826, 27.775008], [2.826, 2.826, 35.503395], [2.826, 2.826, 43.231782], [2.862156, 0.00031, 25.842912], [2.862156, 0.00031, 33.571299], [2.862156, 0.00031, 41.299686], [5.615844, 2.82631, 25.842912], [5.615844, 2.82631, 33.571299], [5.615844, 2.82631, 41.299686], [2.789844, 5.65169, 21.978718], [2.789844, 5.65169, 29.707105], [2.789844, 5.65169, 37.435492], [2.789844, 5.65169, 45.163879], [0.036156, 2.82569, 29.707105], [0.036156, 2.82569, 37.435492], [0.036156, 2.82569, 45.163879]]}, "structure_after_relaxing_A": {"symbols": ["O", "O", "O", "O", "O", "O", "O", "O", "O", "O", "O", "O", "O", "O", "O", "O", "O", "O", "O", "O", "O", "O", "O", "O", "O", "O", "O", "O", "O", "O", "O", "O", "O", "Nb", "Nb", "Nb", "Nb", "Nb", "Nb", "Nb", "Nb", "Nb", "Nb", "Nb", "K", "K", "K", "K", "K", "K", "K", "K", "K", "K", "K", "O", "O", "O", "O", "O", "O", "O", "O", "O", "O", "O", "O", "O", "O", "O", "O", "O", "O", "O", "O", "O", "O", "O", "O", "O", "O", "O", "O", "O", "O", "O", "O", "O", "O", "O", "O", "O", "O", "O", "Ta", "Ta", "Ta", "Ta", "Ta", "Ta", "Ta", "Ta", "Ta", "Ta", "Ta", "Ta", "Ta", "Na", "Na", "Na", "Na", "Na", "Na", "Na", "Na", "Na", "Na", "Na", "Na", "Na"], "cell": [[5.652, 0.0, 0.0], [0.0, 5.652, 0.0], [0.0, 0.0, 47.095976]], "positions": [[1.438616, 1.414351, 46.974492], [1.413109, 1.412932, 7.992041], [1.37747, 1.411047, 15.97439], [4.239109, 1.413068, 7.992481], [4.20515, 1.414544, 15.991702], [1.438398, 4.237513, 46.974492], [1.412891, 4.238932, 7.992041], [1.377252, 4.240817, 15.97439], [4.238891, 4.239068, 7.992481], [4.204932, 4.237592, 15.991702], [5.736394, 5.651653, 2.016487], [5.651492, 5.651653, 9.990326], [5.655397, 5.651653, 17.98473], [2.780708, 2.825653, 1.994755], [2.826508, 2.825653, 9.990326], [2.768867, 2.825653, 17.971025], [1.443325, 1.416453, 4.023946], [1.413109, 1.412932, 11.988611], [1.394708, 1.400441, 20.031154], [4.267757, 1.41049, 3.980546], [4.239109, 1.413068, 11.988171], [4.207331, 1.413524, 19.928796], [1.443107, 4.235411, 4.023946], [1.412891, 4.238932, 11.988611], [1.39449, 4.251423, 20.031154], [4.267539, 4.241646, 3.980546], [4.238891, 4.239068, 11.988171], [4.207113, 4.238612, 19.928796], [0.003516, 0.000347, 5.997373], [0.000508, 0.000347, 13.986457], [2.848312, 2.826347, 5.997118], [2.825492, 2.826347, 13.986457], [2.922176, 2.826347, 21.949224], [-0.140681, 0.0, 0.020936], [0.0, 0.0, 7.992261], [0.124163, 0.0, 15.982022], [2.826, 2.826, 7.992261], [2.946675, 2.826, 15.986393], [-0.127131, 0.0, 3.997621], [0.0, 0.0, 11.988391], [0.133694, 0.0, 19.974977], [2.692489, 2.826, 4.002257], [2.826, 2.826, 11.988391], [2.969407, 2.826, 19.967853], [2.760454, 5.651693, 2.003723], [2.825328, 5.651693, 9.990326], [2.885965, 5.651693, 17.977362], [-0.053989, 2.825693, 2.012747], [0.000672, 2.825693, 9.990326], [0.061571, 2.825693, 17.979156], [2.79736, 0.000307, 6.00854], [2.826672, 0.000307, 13.986457], [5.620288, 2.826307, 6.007135], [5.651328, 2.826307, 13.986457], [5.712318, 2.826307, 21.937664], [1.441284, 1.39302, 23.765505], [1.412962, 1.413075, 31.385314], [1.421434, 1.413765, 39.109519], [4.249167, 1.418307, 24.070376], [4.238962, 1.412925, 31.89309], [4.248113, 1.411033, 39.62012], [4.259134, 1.414059, 0.104948], [1.44136, 4.25913, 23.765505], [1.413038, 4.239075, 31.385314], [1.42151, 4.238385, 39.109519], [4.249243, 4.233543, 24.070376], [4.239038, 4.238925, 31.89309], [4.248189, 4.240817, 39.62012], [4.25921, 4.237791, 0.104948], [0.261341, 5.651851, 25.851962], [0.370331, 5.651851, 33.571299], [0.383334, 5.651851, 41.293542], [2.495632, 2.825851, 25.841424], [2.455669, 2.825851, 33.571299], [2.504727, 2.825851, 41.294648], [1.405152, 1.414113, 28.019179], [1.412962, 1.413075, 35.757283], [1.425715, 1.412308, 43.451535], [4.232488, 1.41417, 27.539999], [4.238962, 1.412925, 35.249508], [4.252434, 1.413724, 43.003947], [1.405228, 4.238037, 28.019179], [1.413038, 4.239075, 35.757283], [1.425791, 4.239842, 43.451535], [4.232564, 4.23768, 27.539999], [4.239038, 4.238925, 35.249508], [4.25251, 4.238126, 43.003947], [5.449422, 0.000149, 21.936856], [5.271551, 0.000149, 29.710446], [5.281669, 0.000149, 37.435492], [5.445477, 0.000149, 45.156731], [3.17985, 2.826149, 29.709851], [3.196331, 2.826149, 37.435492], [3.131221, 2.826149, 45.172327], [0.135782, 0.0, 23.893016], [0.0, 0.0, 31.639202], [-0.109099, 0.0, 39.384887], [2.928126, 2.826, 23.924078], [2.826, 2.826, 31.639202], [2.716953, 2.826, 39.345023], [2.723245, 2.826, 0.003038], [0.114225, 0.0, 27.803437], [0.0, 0.0, 35.503395], [-0.110308, 0.0, 43.199372], [2.948962, 2.826, 27.758156], [2.826, 2.826, 35.503395], [2.70142, 2.826, 43.251176], [2.99857, 0.00031, 25.811854], [2.862156, 0.00031, 33.571299], [2.765742, 0.00031, 41.300186], [5.739429, 2.82631, 25.856641], [5.615844, 2.82631, 33.571299], [5.497405, 2.82631, 41.301011], [2.993603, 5.65169, 21.945601], [2.843011, 5.65169, 29.718826], [2.789844, 5.65169, 37.435492], [2.620382, 5.65169, 45.18816], [0.087661, 2.82569, 29.717144], [0.036156, 2.82569, 37.435492], [-0.109127, 2.82569, 45.176328]]}}, "run_times": ["r²SCAN relaxation of a strained layer in the DFT code, 4 runs (20 atoms): 16 to 40 s each on 16 vCPUs (AMD EPYC, Intel Xeon).", "r²SCAN bands and permittivity of a strained layer in the DFT code, 2 runs (20 atoms): 67 to 78 s each on 16 vCPUs (AMD EPYC, Intel Xeon).", "r²SCAN, HSE06, dielectric-dependent hybrid and spin–orbit levels of a strained layer in the DFT code, 2 runs (20 atoms): 92 to 173 s each on 16 vCPUs (AMD EPYC).", "r²SCAN relaxation of the superlattice (120 atoms): 492 s on 16 vCPUs (Intel Xeon)."]}